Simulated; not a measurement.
{"formula": "Rb2CaCl3F", "space_group": "Immm", "property": "effective masses", "method": {"name": "r²SCAN+rVV10 without spin–orbit coupling or phonons, as the bare bands' conductivity masses, averaged over each edge's carriers at 300 K", "program": "The DFT code and BoltzTraP2 26.3.1", "known_error": "We have no test on bands as narrow as its holes', whose masses depend strongly on the functional, and whose real carriers often hop as small polarons, while in our tests the electrons' masses of 12 semiconductors were 8% off HSE06's."}, "notes": ["A carrier's mass is the harmonic mean over directions.", "The distance to the next band is the least at one k-point, among the states within 0.1 eV of the edge.", "The remaining notes are on the crystal's structure and ground state.", "The gap of a halide in r²SCAN+rVV10 is typically 25 to 35% too narrow, by our tests."], "structure": {"cell": {"a": 4.363, "b": 5.334, "c": 16.964}, "sites": [["Rb", "4i", 0, 0, 0.3529], ["Ca", "2a", 0, 0, 0], ["Cl", "2d", 0.5, 0, 0.5], ["Cl", "4i", 0, 0, 0.1627], ["F", "2b", 0, 0.5, 0.5]], "relaxed_in": "r²SCAN+rVV10", "starting_structure": "a calculated one from the Alexandria database"}, "values": {"electron_mass_mₑ": 0.45, "electron_masses_by_direction_mₑ": {"along b": 0.43, "along a": 0.44, "along c": 0.48}, "electron_density_of_states_mass_mₑ": 0.44, "effective_density_of_conduction_states_at_300_K_per_cm3": 7.4e+18, "conduction_bottom_at": "Γ", "distance_to_the_next_conduction_band_eV": 0.73, "hole_mass_mₑ": 3.4, "hole_masses_by_direction_mₑ": {"along a": 1.5, "along b": 6.7, "along c": 12}, "hole_density_of_states_mass_mₑ": 3.7, "effective_density_of_valence_states_at_300_K_per_cm3": 1.8e+20, "valence_top_at": "Γ", "distance_to_the_next_valence_band_eV": 0.02}, "ground_state": {"method": "r²SCAN+rVV10", "program": "dft", "energy_above_hull_meV_per_atom": 41, "magnetic_order": "none"}, "run_times": {"this_property": ["r²SCAN+rVV10 single point with band energies, 3 runs (7 atoms, 64 k-points): from 7 s (bands at 25 k-points) to 24 s (bands at 102 k-points) on 4 vCPUs (Intel Xeon), summing to 49 s.", "r²SCAN+rVV10 single point with band energies, 3 runs (7 atoms, 64 k-points): from 9 s to 12 s (both of those: bands at 320 k-points) on 16 vCPUs (Intel Xeon), summing to 31 s.", "BoltzTraP2, band interpolation and Boltzmann transport (7 atoms, 6 bands, 362 irreducible k-points): 17 s on 4 vCPUs (AMD EPYC).", "Together these used 13 vCPU-minutes."]}}